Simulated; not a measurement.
{"title": "A matched pair for the selective deposition of Mo: Mo(NMe₂)₄, with no inhibitor, on W(110) and on Si₃N₄", "precursor": "Mo(NMe₂)₄ [tetrakis(dimethylamido)molybdenum]", "co-reactant": "H₂ [hydrogen]", "series": ["Selective deposition: each precursor, with no inhibitor, on two surfaces. The first is bare W(110), and the second is amorphous Si₃N₄ with 4.3 NH₂ and 4.3 NH per nm²"], "method": "Plane-wave PAW DFT, on periodic slabs. Learned potentials quenched any glass and proposed the poses and paths, and r²SCAN+rVV10 refined the lowest, so it gives the structures, bond lengths and charges. The other functionals' energies are single points on those structures, with hybrids only where the slab has a gap. A lower pose or path may exist, and only a few sorts of first reaction were searched.", "known_errors": "Such calculations failed our test of whether they predict a measured selectivity. A kinetic rule, which we fixed beforehand, turned their energies into a call of growth on one surface, on the other, or with no selectivity. It was right for 22 of 50 published cases (44%), where always saying “no selectivity” is right for 25. Of the 25 selective cases it got 6 and had 3 backwards, and it called 9 of the other 25 selective. Where all the functionals agreed it was right for 19 of 38. On 24 further cases it got 11, as does that same guess. This tests the slabs, the energies and that rule together, and says nothing of any one energy's accuracy. The simpler comparisons of rates that are given here weren't tested themselves, and neither they nor the methods' agreement should be read as a forecast of whether or where a film grows. Each surface is one small, ideal patch, which is taken to stay as it is. A rate is that of the most reactive site that was found, however scarce, so a face with few such sites can seem as reactive as one with many. Steps, grain boundaries, dirt, later reactions, the precursor's decomposition in the gas and the growth of nuclei are left out, so a ratio of first steps' rates isn't a film's selectivity. This method's transition states missed our check against measurements: r²SCAN+rVV10 put 18 of 19, mostly of small molecules on silicon and metals, lower against the gas than experiments do, and was off by 0.38 eV on average (76% of their mean size, or 3.7 decades in a rate at 250 °C), and rev-vdW-DF2 by 0.30 eV (59%). A second check judged r²SCAN+rVV10's mean errors by pass marks that we fixed beforehand. Its measurements are mostly of small molecules, and its desorptions mostly of weakly bound ones, near 200 K. The 55 free-energy barriers to desorption from metals were 22% off, mostly too high, which passes, but is no better than guessing one value for all (rev-vdW-DF2 was 30% off, mostly too low, and misses). Without Au and Ag r²SCAN+rVV10's error is 32%, which would miss. The 31 on bare oxides and graphite were 18% off, which passes (rev-vdW-DF2 was 29% off, and misses). The 20 prefactors of desorption were 1.5 decades off, mostly too high, which only just passes, but is no better than guessing one value for all. The 16 free-energy barriers to a first reaction on metals were 26% off, mostly too low, which misses (rev-vdW-DF2 was 26% off, mostly too low, and misses). The 14 free-energy barriers to a layer's decomposition on metals were 51% off, mostly too high, which misses, and is no better than guessing one value for all (rev-vdW-DF2 was 50% off, and misses). The worst was four times too high, in a perfect layer that left its fragments no free site, and 3 more layers gave no value. The 10 chances that a precursor reacts at a collision were 4.2 decades off, too high in 8, which misses, and is no better than guessing one value for all (rev-vdW-DF2 was 4.0 decades off, too high in 8, and misses). About half of those references are our estimates from the dose that saturates a face, whereas the calculation is for its best site. The 12 chances that H₂ or CH₄ reacts at a collision with a metal were 1.6 decades off, too high in 12, which passes (rev-vdW-DF2 was 1.0 decades off, too high in 10, and passes). The 43 full layers' densities were 27% off, which misses. On metals the outcome was right for 42 of 43 molecules that react on heating, and 18 of 27 that leave whole, which misses. Another 5 of its slowest cases hadn't ended. No rate was checked for a precursor of Mo, Ru or Hf, on a native oxide, or for any precursor on a layer. The Si₃N₄ slab isn't in its lowest form. The values here count from the slab as it was prepared, unless they say otherwise.", "definitions": "Energies are electronic ones, in eV, with no zero-point term. A binding energy, a top and a reaction energy count from the surface and the molecule apart, and are negative where they lie lower. A reaction's top is its highest saddle, or what stands in for one, and its products may lie higher still. Its barrier is that top above the whole molecule's bound state, as it's given. No barrier was searched between that state and the gas or a path's start, so the desorption barrier is taken as the binding's size. A reaction's values are those of the site where its path was followed, and its product may lie lower at another. A table of the fastest reaction's rates takes each method's own fastest at each temperature. A star marks what is bound to the surface, and ·H a molecule or ligand that has taken up a hydrogen.", "rates": {"about": "Rates are by transition-state theory, from each named method's energies on r²SCAN+rVV10's structures, with a value for each temperature. The spread is the range of the methods' logarithms. rev-vdW-DF2 and optB88-vdW are close kin, so their agreement shows little. Gases are ideal, with their translation, rigid rotation, symmetry number and spin. Calculated vibrations are r²SCAN+rVV10's harmonic ones, of the whole molecule and of the surface's light atoms that it engages. A small imaginary one counts as real, and any under 50 cm⁻¹ is raised to that. Estimated vibrations come from a rule of ours, which turns a gas's rigid motions into soft vibrations and is fitted to calculated ones, so their prefactors are only typical ones. On 919 calculated states, most of them outside that fit, it misses the free energy's thermal part by 12% on average (about 13-fold in a rate at 280 °C), and by far more with bulky ligands, so it's shifted to match a like calculated state where there is one. Every site is taken to cover 0.2 nm², to match the calculated one, to ignore its neighbours and to trap each molecule that strikes it while it's empty. Desorption follows from that by detailed balance. “At once” marks a constant over kT/h, about 10¹³ s⁻¹, where this theory fails and no spread is given. A reaction's rate is how fast an unreacted site is converted for good, if that were its only reaction. A product can fall back until its by-product leaves, or until a further step uses it up, which is assumed to take a second. Only the time that a site spends unreacted is counted, so a rate can exceed that step's. An H atom that splits off an arriving molecule on a metal is assumed not to return. The rate includes the wait for a molecule, so it can't exceed the collisions, and methods that all reach that limit may still differ on the barrier. Tunnelling, other conformers and a weakly bound molecule's free gliding are left out, so the spread isn't the whole error. These are single steps on an ideal face, and not rates of growth.", "celsius": [150, 250, 350], "pressures_Pa": {"precursor": 10, "co-reactant": 100}}, "surfaces": {"W(110)": {"is": "bare W(110)", "work_function_eV": {"r²SCAN+rVV10": 4.99}}, "Si₃N₄": {"is": "amorphous Si₃N₄ with 4.3 NH₂ and 4.3 NH per nm²", "note": "This is one patch of 1.2 nm² of one glass, whose sites differ from each other and from other patches'. Its top has tetrahedra that share an edge, which may be unusually reactive.", "its_form_here": "These are the values of another form of the surface, 0.02 eV below the prepared one in r²SCAN+rVV10, to which it relaxed once a molecule was taken off.", "slab's_band_edges_from_the_vacuum_eV": {"r²SCAN+rVV10": {"highest_filled": -4.76, "lowest_empty": -0.85}, "HSE06-D3(BJ)": {"highest_filled": -5.39, "lowest_empty": -0.79}}}}, "precursor_on_the_clean_surfaces": {"W(110)": {"cell": "1.13 nm², 64 atoms before the gas, 3×3 k-points and 510 eV", "doubts": ["Some of these results are doubtful; see the notes after them."], "whole_molecule": {"held_by": "4 bonds between its Mo and the face's W and 3 bonds between its N and the face's W", "shortest_distances_Å": {"its Mo to the face's W": 2.62, "its N to the face's W": 2.16}, "its_most_stretched_bond": "Mo–N, by 22%", "bader_charge_of_the_bound_molecule_e": -1.05, "binding_energy_eV": {"r²SCAN+rVV10": -4.86, "rev-vdW-DF2": -4.29, "optB88-vdW": -4.21, "spread": "0.65 eV (13%)"}, "vibrations": "calculated", "desorption": {"log10_prefactor_per_second_at_250_C": 23.0, "log10_rate_constant_per_second": {"r²SCAN+rVV10": [-34.2, -23.3, -15.9], "rev-vdW-DF2": [-27.4, -17.8, -11.2], "optB88-vdW": [-26.4, -16.9, -10.6], "spread": [7.8, 6.4, 5.3]}}}, "fastest_reaction_by_r²SCAN+rVV10_at_250_C": {"equation": "Mo(NMe₂)₄ → C₈H₂₃MoN₄* + H*, by C–H scission", "sort": "scission of one of its C–H bonds", "lengths_at_its_top_Å": {"C–H, parting": 1.44}, "bader_charge_of_the_gas's_atoms_at_its_end_e": -1.88, "barrier_eV": {"r²SCAN+rVV10": 0.47, "rev-vdW-DF2": 0.47, "optB88-vdW": 0.56, "spread": "0.09 eV (19%)"}, "top_eV": {"r²SCAN+rVV10": -4.39, "rev-vdW-DF2": -3.82, "optB88-vdW": -3.64, "spread": "0.75 eV (17%)"}, "reaction_energy_eV": {"r²SCAN+rVV10": -6.15, "rev-vdW-DF2": -5.38, "optB88-vdW": -5.16, "spread": "0.99 eV (16%)"}, "vibrations": "calculated and estimated", "log10_prefactor_per_second_at_250_C": 13.0}, "log10_rate_of_the_fastest_reaction_per_site_per_second": {"r²SCAN+rVV10": [4.2, 4.1, 4.1], "rev-vdW-DF2": [4.2, 4.1, 4.1], "optB88-vdW": [4.2, 4.1, 4.1], "spread": [0.0, 0.0, 0.0]}, "other_reactions": [{"equation": "Mo(NMe₂)₄ → Mo(NMe₂)₃* + NMe₂*", "doubts": ["Some of these results are doubtful; see the notes after them."], "r²SCAN+rVV10": {"top_eV": -4.81, "reaction_energy_eV": -5.64}, "notes_on_the_results": {"doubts": ["One of its bonds parts where no saddle was located, so its saddle is that of another stage."]}}], "notes_on_the_results": {"doubts": ["The bound molecule has a bond far longer than in the gas (Mo–N, by 22%), so it's only loosely called whole.", "The search for poses also met a reacted state (Mo(NMe₂)₄ → MoC₈H₂₂N₄* + H* + H*) at about -6.9 eV in r²SCAN+rVV10, below the bound molecule and every product on the surface that is given. No path to it is given, so the molecule may be held more firmly than these values and rates suggest."]}}, "Si₃N₄": {"cell": "1.16 nm², 105 atoms before the gas, 1×1 k-points and 510 eV", "doubts": ["Some of these results are doubtful; see the notes after them."], "whole_molecule": {"held_by": "no bond or hydrogen bond, going by distances", "shortest_distances_Å": {"its H to the face's H": 2.0}, "bader_charge_of_the_bound_molecule_e": -0.01, "binding_energy_eV": {"r²SCAN+rVV10": -0.83, "rev-vdW-DF2": -0.71, "optB88-vdW": -1.03, "HSE06-D3(BJ)": -0.99, "ωB97M-V": -0.95, "spread": "0.32 eV (39%)"}, "vibrations": "calculated", "desorption": {"log10_prefactor_per_second_at_250_C": 18.6, "log10_rate_constant_per_second": {"r²SCAN+rVV10": [9.9, 11.6, 12.7], "rev-vdW-DF2": [11.4, 12.8, "at once"], "optB88-vdW": [7.5, 9.7, 11.1], "HSE06-D3(BJ)": [8.0, 10.1, 11.4], "ωB97M-V": [8.5, 10.4, 11.7], "spread": [3.9, 3.1, null]}}}, "fastest_reaction_by_r²SCAN+rVV10_at_250_C": {"equation": "N–H* + Mo(NMe₂)₄ → N–Mo(NMe₂)₃* + HNMe₂", "doubts": ["Some of these results are doubtful; see the notes after them."], "sort": "exchange of its NMe₂ with the face's N–H", "lengths_at_its_top_Å": {"N–H, parting": 1.35, "H–N, forming": 1.24, "Mo–N, forming": 2.47}, "barrier_eV": {"r²SCAN+rVV10": 0.71, "rev-vdW-DF2": 0.74, "optB88-vdW": 0.75, "HSE06-D3(BJ)": 0.79, "ωB97M-V": 0.79, "spread": "0.08 eV (11%)"}, "top_eV": {"r²SCAN+rVV10": -0.12, "rev-vdW-DF2": 0.03, "optB88-vdW": -0.28, "HSE06-D3(BJ)": -0.2, "ωB97M-V": -0.16, "spread": "0.31 eV (258%)"}, "reaction_energy_with_the_by_product_in_the_gas_eV": {"r²SCAN+rVV10": -0.39, "rev-vdW-DF2": -0.31, "optB88-vdW": -0.54, "HSE06-D3(BJ)": -0.61, "ωB97M-V": -0.53, "spread": "0.30 eV (77%)"}, "desorption_barrier_of_the_by_product_eV": {"r²SCAN+rVV10": 0.31, "rev-vdW-DF2": -0.13, "optB88-vdW": 0.04, "HSE06-D3(BJ)": 0.13, "ωB97M-V": 0.17, "spread": "0.44 eV (142%)"}, "vibrations": "calculated", "log10_prefactor_per_second_at_250_C": 11.9, "notes_on_the_results": {"doubts": ["The total spin changes on its way, and that crossing wasn't calculated."]}}, "log10_rate_of_the_fastest_reaction_per_site_per_second": {"r²SCAN+rVV10": [-1.3, -1.6, -1.8], "rev-vdW-DF2": [-3.1, -3.0, -3.0], "optB88-vdW": [0.6, -0.1, -0.5], "HSE06-D3(BJ)": [-0.4, -0.9, -1.1], "ωB97M-V": [-0.8, -1.2, -1.4], "spread": [3.7, 2.9, 2.5]}, "other_reactions": [{"equation": "Mo(NMe₂)₄ → MoC₈H₂₄N₄*, with new covalent bonds, with further changes of bonds", "r²SCAN+rVV10": {"top_eV": 0.61, "reaction_energy_eV": -1.34}, "notes_on_the_results": {"doubts": ["Bonds other than its own changed too, and the energies include that."]}}], "notes_on_the_results": {"doubts": ["D3's coefficients for Mo switch near these structures, by a step of about 0.11 eV for each such atom, so HSE06-D3(BJ)'s values are less sure."]}}}, "co_reactant_on_the_clean_surface": {"W(110)": {"cell": "1.13 nm², 64 atoms before the gas, 3×3 k-points and 510 eV", "doubts": ["Some of these results are doubtful; see the notes after them."], "whole_molecule": {"held_by": "2 bonds between its H and the face's W", "shortest_distances_Å": {"its H to the face's W": 1.87}, "its_most_stretched_bond": "H–H, by 21%", "bader_charge_of_the_bound_molecule_e": -0.18, "binding_energy_eV": {"r²SCAN+rVV10": -0.57, "rev-vdW-DF2": -0.42, "optB88-vdW": -0.35, "spread": "0.22 eV (39%)"}, "vibrations": "calculated", "desorption": {"log10_prefactor_per_second_at_250_C": 14.7, "log10_rate_constant_per_second": {"r²SCAN+rVV10": [8.5, 9.7, 10.5], "rev-vdW-DF2": [10.3, 11.1, 11.7], "optB88-vdW": [11.1, 11.8, 12.3], "spread": [2.6, 2.1, 1.8]}}}, "fastest_reaction_by_r²SCAN+rVV10_at_250_C": {"equation": "H₂ → H* + H*", "sort": "scission of its H–H bond", "lengths_at_its_top_Å": {"H–H, parting": 1.04}, "bader_charge_of_the_gas's_atoms_at_its_end_e": -0.98, "barrier_eV": {"r²SCAN+rVV10": 0.03, "rev-vdW-DF2": 0.04, "optB88-vdW": 0.05, "spread": "0.02 eV"}, "top_eV": {"r²SCAN+rVV10": -0.55, "rev-vdW-DF2": -0.38, "optB88-vdW": -0.3, "spread": "0.25 eV (45%)"}, "reaction_energy_eV": {"r²SCAN+rVV10": -1.77, "rev-vdW-DF2": -1.44, "optB88-vdW": -1.34, "spread": "0.43 eV (24%)"}, "vibrations": "calculated"}, "log10_rate_of_the_fastest_reaction_per_site_per_second": {"r²SCAN+rVV10": [6.3, 6.2, 6.2], "rev-vdW-DF2": [6.3, 6.2, 6.1], "optB88-vdW": [6.2, 6.2, 6.1], "spread": [0.1, 0.0, 0.1]}, "notes_on_the_results": {"doubts": ["The bound molecule has a bond far longer than in the gas (H–H, by 21%), so it's only loosely called whole."]}}}, "co_reactant_on_what_the_precursor_leaves_at_250_C": {"Si₃N₄": {"the_fragment": "It's the product of N–H* + Mo(NMe₂)₄ → N–Mo(NMe₂)₃* + HNMe₂. The fragment is taken as given. By r²SCAN+rVV10 at 250 °C and 10 Pa it forms at 10^-1.6 s⁻¹ for each site. That first reaction has doubts of its own. An atom that is called the face's may be the fragment's.", "cell": "1.16 nm², 132 atoms before the gas, 1×1 k-points and 510 eV", "doubts": ["Some of these results are doubtful; see the notes after them."], "whole_molecule": {"held_by": "2 bonds between its H and the face's Mo", "shortest_distances_Å": {"its H to the face's Mo": 1.83}, "its_most_stretched_bond": "H–H, by 16%", "bader_charge_of_the_bound_molecule_e": -0.13, "binding_energy_eV": {"r²SCAN+rVV10": -0.15, "rev-vdW-DF2": -0.06, "optB88-vdW": -0.05, "HSE06-D3(BJ)": 0.09, "ωB97M-V": 0.05, "spread": "0.24 eV (160%)"}, "vibrations": "calculated", "desorption": {"log10_rate_constant_per_second": {"r²SCAN+rVV10": ["at once", "at once", "at once"], "rev-vdW-DF2": ["at once", "at once", "at once"], "optB88-vdW": ["at once", "at once", "at once"], "HSE06-D3(BJ)": ["at once", "at once", "at once"], "ωB97M-V": ["at once", "at once", "at once"]}}}, "fastest_reaction_by_r²SCAN+rVV10_at_250_C": {"equation": "Mo(NMe₂)₃* + H₂ → MoH(NMe₂)₂* + HNMe₂", "sort": "transfer of its hydrogen to the fragment's NMe₂", "lengths_at_its_top_Å": {"H–H, parting": 1.01, "H–N, forming": 1.32, "Mo–H, forming": 1.92}, "barrier_eV": {"r²SCAN+rVV10": 1.04, "rev-vdW-DF2": 1.04, "optB88-vdW": 1.06, "HSE06-D3(BJ)": 0.91, "ωB97M-V": 0.9, "spread": "0.16 eV (15%)"}, "top_eV": {"r²SCAN+rVV10": 0.89, "rev-vdW-DF2": 0.98, "optB88-vdW": 1.01, "HSE06-D3(BJ)": 1.0, "ωB97M-V": 0.95, "spread": "0.12 eV (13%)"}, "reaction_energy_with_the_by_product_in_the_gas_eV": {"r²SCAN+rVV10": 0.91, "rev-vdW-DF2": 0.96, "optB88-vdW": 1.08, "HSE06-D3(BJ)": 0.87, "ωB97M-V": 0.82, "spread": "0.26 eV (29%)"}, "the_same_with_the_product_settled_to_a_lower_form_which_the_rates_do_not_use_eV": {"r²SCAN+rVV10": 0.81, "rev-vdW-DF2": 0.87, "optB88-vdW": 1.01, "HSE06-D3(BJ)": 0.76, "ωB97M-V": 0.77, "spread": "0.25 eV (31%)"}, "desorption_barrier_of_the_by_product_eV": {"r²SCAN+rVV10": 0.95, "rev-vdW-DF2": 0.87, "optB88-vdW": 1.03, "HSE06-D3(BJ)": 0.97, "ωB97M-V": 1.09, "spread": "0.22 eV (23%)"}, "vibrations": "calculated", "log10_prefactor_per_second_at_250_C": 13.2}, "log10_rate_of_the_fastest_reaction_per_site_per_second": {"r²SCAN+rVV10": [-7.8, -5.7, -4.3], "rev-vdW-DF2": [-8.9, -6.5, -5.0], "optB88-vdW": [-9.2, -6.8, -5.2], "HSE06-D3(BJ)": [-9.1, -6.7, -5.1], "ωB97M-V": [-8.5, -6.2, -4.7], "spread": [1.4, 1.1, 0.9]}, "notes_on_the_results": {"doubts": ["D3's coefficients for Mo switch near these structures, by a step of about 0.11 eV for each such atom, so HSE06-D3(BJ)'s values are less sure."]}}}, "comparison": {"about": "These are calculated steps on ideal slabs, and no forecast of whether or where a film grows, even where the methods agree. A rule that we built on such steps called 22 of 50 published cases of selective deposition rightly (44%), where always saying “no selectivity” gets 25. What follows comes from the same states as the rates above. The precursor's uptake is how often an empty site gains it for at least a second. Where the bound molecule stays that long, every collision is assumed to count, less any that a calculated saddle before that state turns back. Otherwise it's the collisions times the chance of its likeliest reaction that leaves its central atom there. It has a range where a product can fall back or carry that atom off, or where the whole molecule, if it ignored its neighbours, would fill most sites but leaves within a second, as the further step that uses that state up takes a second or no time. Where r²SCAN+rVV10 has a by-product leave within that second, its calculated exit is the further step, and gives no range.", "log10_of_the_precursor's_uptake_on_W(110)_over_that_on_Si₃N₄": {"r²SCAN+rVV10": [5.5, 5.7, 5.9], "rev-vdW-DF2": [7.3, 7.2, 7.1], "optB88-vdW": [3.6, 4.2, 4.6], "spread": [3.7, 3.0, 2.5]}, "at_250_C": "By r²SCAN+rVV10, on W(110) the precursor binds by 4.9 eV and stays, and is assumed to be taken up at every collision, which is an upper limit, as any barrier on its way in is left out. On W(110) its bound state already has a bond far longer than in the gas, and so is partly reacted. On Si₃N₄ the precursor is taken up by reacting (N–H* + Mo(NMe₂)₄ → N–Mo(NMe₂)₃* + HNMe₂), at about 10^-2 s⁻¹. Its calculated uptake is at least tenfold faster on W(110) by all 3 methods."}, "run_times": {"about": "Measured hours of all the calculations that this pair draws on, most of which other records share. A card is a GPU.", "programs": ["dft", "dft", "PET-MAD-S 1.6.0", "simple-dftd3 1.7"], "r²SCAN+rVV10": {"core_hours": 596.58}, "rev-vdW-DF2": {"core_hours": 33.47}, "optB88-vdW": {"core_hours": 31.73}, "HSE06-D3(BJ)": {"core_hours": 27.14, "card_hours": 0.07}, "ωB97M-V": {"core_hours": 84.87, "card_hours": 0.15}, "searches, and other runs": {"core_hours": 110.7, "card_hours": 0.06}}}